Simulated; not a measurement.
{"formula": "CaGa2Sb2", "space_group": "P6_3/mmc", "property": "electric field gradients and quadrupole couplings", "method": {"name": "r²SCAN+rVV10", "program": "dft", "known_error": "In our tests on 74 crystals, 83 quadrupole couplings of various elements lay typically 10% from the measured ones, and within 25% four times in five, though small ones can be far off."}, "notes": ["The gradients are for atoms at rest. Vzz is the tensor's principal value of largest size. A coupling is the size of eQVzz/h, for the isotope's tabulated quadrupole moment Q (Stone, IAEA, INDC(NDS)-0833, 2021).", "Spin–orbit coupling is left out, which can move the gradients at and beside Sb. In our tests it moved some heavy elements' by next to nothing, and Bi's in Bi₂Se₃ by over half."], "caution": "Some of these results are doubtful; see the notes after them.", "values": {"sites": {"Ca": {"Vzz_1e21_V_per_m2": 0.5, "asymmetry": 0.0, "isotope": "43Ca", "quadrupole_coupling_size_MHz": 0.491, "highest_NQR_line_MHz": 0.105}, "Ga": {"Vzz_1e21_V_per_m2": -5.27, "asymmetry": 0.0, "isotope": "69Ga", "quadrupole_coupling_size_MHz": 21.8, "highest_NQR_line_MHz": 10.9}, "Sb": {"Vzz_1e21_V_per_m2": -10.3, "asymmetry": 0.0, "Vzz_axis": "along c", "isotope": "121Sb", "quadrupole_coupling_size_MHz": 136, "highest_NQR_line_MHz": 40.7}}}, "structure": {"cell": {"a": 4.265, "c": 17.459}, "sites": [["Ca", "2a", 0, 0, 0], ["Ga", "4f", "1/3", "2/3", 0.18], ["Sb", "4f", "1/3", "2/3", 0.6178]], "relaxed_in": "r²SCAN+rVV10", "starting_structure": "a guess, made by putting other elements into another crystal's structure, and relaxing or resizing it with learned potentials"}, "ground_state": {"method": "r²SCAN+rVV10", "program": "dft", "energy_above_hull_meV_per_atom": 13, "magnetic_order": "none"}, "notes_on_the_results": {"notes": ["By Löwdin's projections, Sb's p orbital along the axis of Vzz holds 1.36 electrons, and the two across it 1.18 each on average. These counts move charge from anions to cations, so they compare only between sites with like neighbours, and to about 0.03 electron. In our tests an imbalance of under 0.2 electron followed the gradient poorly.", "At Ca and Ga, a coarser mesh of k-points may change the gradient by up to a quarter, or by 0.04 × 10²¹ V/m² where it is small."]}, "run_times": {"this_property": ["r²SCAN+rVV10 single point with electric field gradients, 2 runs (10 atoms): 12 s (900 k-points) and 14 s (1,805 k-points) on 16 vCPUs (AMD EPYC).", "r²SCAN+rVV10 single point (10 atoms, 432 k-points): 24 s on 4 vCPUs (AMD EPYC).", "Together these used 8.5 vCPU-minutes."]}}